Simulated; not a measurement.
{"reaction": "Rh(C5Me5)(CO)2 + NH3 → Rh(NH2)(CO)2 + C5Me5H", "what": "Exchange of C5Me5 in dicarbonyl(pentamethylcyclopentadienyl)rhodium with NH3, in the gas", "ligands": {"C5Me5": "pentamethylcyclopentadienyl", "CO": "carbonyl", "NH2": "amido"}, "about": "Each species is calculated as one uncharged molecule in vacuum, in its lowest form found, whatever its form in a real solid, liquid or vapour. Molecules are chosen to fill series, and some have never been made.", "series": ["Exchange of X in Rh(CO)2X with NH3, in the gas"], "method": {"program": "The DFT code, in Gaussian basis sets, with all electrons and scalar relativity (X2C).", "structures": "Shapes, conformers and spins were searched with the learned potential OrbMol-v2. The lowest few of each spin were then relaxed in PBE0-D3(BJ), which also gave the harmonic vibrations. That used x2c-TZVPPall on C and H, and the energies' basis on other atoms.", "energies": "Single points on those structures, each with a search for lower electronic states, in x2c-TZVPPall (quadruple zeta from K on) with added diffuse functions, and with no counterpoise correction. Open shells are unrestricted, and so is a singlet where that lowers it. Each species has the spin that is lowest in ωB97M-V, which is the main method. ωB97M(2) is a double hybrid. Its second-order term can fail badly for a partly filled d shell, above all in the first row.", "CCSD(T)": "On restricted Hartree–Fock orbitals, in x2c-TZVPPall, plus MP2's change on going to x2c-QZVPPall with added diffuse functions. Hf to Hg instead have cc-pwCVTZ-PP and cc-pwCVQZ-PP, with core potentials. The valence is correlated, with any shells just under it, and the rest is frozen. It isn't extrapolated to a complete basis.", "thermal_terms": "An ideal gas at 1 bar, of rigid rotors with PBE0-D3(BJ)'s unscaled harmonic vibrations. The entropy of modes under about 100 cm⁻¹ is damped by Grimme's formula. Only one conformer counts, so entropies and free energies of floppy molecules are rough. All the methods share these terms, and the spin–orbit shift.", "charges_and_bond_orders": "Intrinsic charges and spin populations come from the DFT code's own form of intrinsic atomic orbitals, and bond orders are Wiberg–Mayer indices in similar orbitals.", "spin_orbit_coupling": "Its shift is that of self-consistent two-component PBE0, in a triple-zeta basis with spin–orbit core potentials on heavy atoms. A light degenerate radical has its first-order lowering instead, and a free F, Cl or Br atom has its hydride's shift plus that lowering (an atom's from the DFT code's built-in PBE atom)."}, "check_against_measurements": "This reaction counts as unchecked, as the check had too few cases like it. On 30 measured exchange enthalpies (nearly all the mean, per ligand, of replacing all of a centre's halides, methyls or hydrides with HF or water), ωB97M-V is off by a mean of 5 kJ/mol (11%), and passes the marks that were set beforehand.", "check_of_the_search": "Of 139 random reactions that were searched again, with 2.5 times the effort and other random starts, 0 of 263 species and 2 of 32 saddles came out over 4 kJ/mol lower. The largest fall in a barrier was 41 kJ/mol (13%). The reaction enthalpies moved by a mean of 0.1 kJ/mol (0.04%). That leaves out 1 whose repeat hadn't ended.", "products_less_reactants": {"enthalpy_at_298_K_kJ_per_mol": {"ωB97M-V": 191.1, "PBE0-D3(BJ)": 185.4, "r²SCAN-D4": 179.0, "ωB97M(2)": 214.9, "CCSD(T)": 198.1}, "agreement": "The 5 values agree on its sign. They span 36 kJ/mol, or 19% of ωB97M-V's.", "its_parts_kJ_per_mol": {"ωB97M-V electronic energy": 193.7, "spin–orbit shift": 0.0, "PBE0-D3(BJ) zero-point energy": 1.6, "heating to 298 K": -4.2}, "PBE0-D3(BJ)_entropy_at_298_K_J_per_mol_K": 43, "ωB97M-V_Gibbs_energy_at_1_bar_kJ_per_mol": {"298 K": 178, "500 K": 169, "700 K": 159}, "D3(BJ)_dispersion's_part_of_PBE0's_value_kJ_per_mol": 17.2}, "barrier": {"path": "One step, in the reactant's spin, in which one molecule of the co-reactant binds to the centre, and passes a hydrogen to the leaving ligand's donor atom. No other mechanism was searched, and one may be faster. Any complex of the two reactants isn't calculated here. Where a Lewis acid meets a base such as NH3 or H2O, the barrier from their complex can be higher by 100 kJ/mol or more.", "search": "It's the lowest found in 16 tries with the learned potential OrbMol-v2, refined in PBE0-D3(BJ). It was followed downhill to both sides in PBE0-D3(BJ) too.", "check_against_measurements": "This kind of step is unchecked, as the check had no such case. A check on 9 measured activation energies (of β-hydride elimination from alkyls of B, Al and Ga, and of the decay of SiH4, Si2H6 and GeH4) missed its marks, as only 5 gave a saddle in PBE0. With ωB97M-V added for such saddles, 9 of the same cases give one, and ωB97M-V is off by a mean of 10 kJ/mol (6.3%), and most on Si2H6, whose saddle lies under its products. Its changes between like molecules are 83% off, and too few are clear for a verdict.", "notes": ["In enthalpy the saddle lies below the separate products, so parting those takes more than this barrier."], "from_the_separate_reactants_to_the_saddle_without_tunnelling": {"enthalpy_at_298_K_kJ_per_mol": {"ωB97M-V": 148.5, "PBE0-D3(BJ)": 135.2, "r²SCAN-D4": 123.4, "ωB97M(2)": 158.4, "CCSD(T)": 149.4}, "agreement": "The 5 values agree on its sign. They span 35 kJ/mol, or 24% of ωB97M-V's.", "its_parts_kJ_per_mol": {"ωB97M-V electronic energy": 155.7, "spin–orbit shift": 0.0, "PBE0-D3(BJ) zero-point energy": -2.0, "heating to 298 K": -5.2}, "PBE0-D3(BJ)_entropy_at_298_K_J_per_mol_K": -157, "ωB97M-V_Gibbs_energy_at_1_bar_kJ_per_mol": {"298 K": 195, "500 K": 228, "700 K": 261}, "D3(BJ)_dispersion's_part_of_PBE0's_value_kJ_per_mol": -14.8}, "saddle_in_PBE0-D3(BJ)": {"imaginary_wavenumber_cm⁻¹": 367, "breaking": [{"bond": "N–H", "length_Å": 1.536, "order": 0.27}, {"bond": "Rh–C", "length_Å": 3.269, "order": 0.0}], "forming": [{"bond": "C–H", "length_Å": 1.215, "order": 0.57}, {"bond": "Rh–N", "length_Å": 2.057, "order": 0.48}], "moving_hydrogen's_intrinsic_charge_e": 0.24, "centre's_intrinsic_charge_e": 0.44, "atoms_Å": "Rh 0.000 0.000 0.000; C 1.517 -4.228 -1.249; C 1.187 -3.019 -0.406; C 1.943 -2.703 0.820; C 3.415 -2.881 0.914; C 1.111 -2.111 1.720; C 1.444 -1.567 3.067; C -0.253 -2.120 1.174; C -1.466 -2.130 2.059; C -0.201 -2.699 -0.090; C -1.355 -3.107 -0.933; H 0.971 -4.213 -2.194; H 2.580 -4.253 -1.492; H 1.271 -5.164 -0.739; H 3.696 -3.934 0.816; H 3.927 -2.343 0.110; H 3.813 -2.519 1.862; H 0.971 -2.153 3.861; H 2.518 -1.576 3.249; H 1.100 -0.536 3.183; H -2.385 -1.907 1.518; H -1.576 -3.128 2.496; H -1.386 -1.426 2.887; H -2.275 -2.601 -0.639; H -1.527 -4.186 -0.854; H -1.176 -2.895 -1.989; C 0.169 1.685 -0.666; O 0.265 2.743 -1.082; C -1.201 0.609 1.270; O -1.932 1.080 2.008; N 1.337 -0.552 -1.462; H 1.472 -2.023 -1.042; H 0.910 -0.573 -2.384; H 2.141 0.060 -1.552"}}, "rates": {"method": "Transition-state theory for this one path, with no tunnelling or recrossing, for a free precursor molecule in 100 Pa of the co-reactant. It's capped where the step or its reverse would outrun the collisions of hard spheres 5 Å across. Where the two bind by over about 90 kJ/mol, most of the precursor can be held as their complex, and reacts more slowly than this. It's the forward rate alone, in the high-pressure limit, so a small molecule at a reactor's pressure can be far slower, and a surface far faster. The rates aren't checked against measurements, and an error of 10 kJ/mol changes one 8-fold at 300 °C. The methods share their entropies, whose error can be tenfold too, and isn't in the spread.", "200 °C": {"log10_of_the_rate_per_s": {"ωB97M-V": -14.7, "PBE0-D3(BJ)": -13.3, "r²SCAN-D4": -12.0, "ωB97M(2)": -15.8, "CCSD(T)": -14.8}, "spread_across_methods_in_powers_of_ten": 3.9, "in_ωB97M-V": {"set_by": "the saddle", "ΔH_kJ_per_mol": 148, "log10_of_the_prefactor_of_exp(−ΔH/RT)_per_s": 1.7}}, "300 °C": {"log10_of_the_rate_per_s": {"ωB97M-V": -11.8, "PBE0-D3(BJ)": -10.6, "r²SCAN-D4": -9.5, "ωB97M(2)": -12.7, "CCSD(T)": -11.9}, "spread_across_methods_in_powers_of_ten": 3.2, "in_ωB97M-V": {"set_by": "the saddle", "ΔH_kJ_per_mol": 149, "log10_of_the_prefactor_of_exp(−ΔH/RT)_per_s": 1.7}}, "400 °C": {"log10_of_the_rate_per_s": {"ωB97M-V": -9.8, "PBE0-D3(BJ)": -8.7, "r²SCAN-D4": -7.8, "ωB97M(2)": -10.5, "CCSD(T)": -9.8}, "spread_across_methods_in_powers_of_ten": 2.7, "in_ωB97M-V": {"set_by": "the saddle", "ΔH_kJ_per_mol": 150, "log10_of_the_prefactor_of_exp(−ΔH/RT)_per_s": 1.8}}}, "species": [{"species": "Rh(C5Me5)(CO)2", "name": "dicarbonyl(pentamethylcyclopentadienyl)rhodium", "formula": "C12H15O2Rh", "spin": "singlet", "spins_tried": ["singlet", "triplet"], "starts_relaxed": {"by the learned potential": 30, "by DFT, until clearly higher": 2}, "in_PBE0-D3(BJ)": {"bonds_to_the_centre": [{"ligand": "C5Me5", "count": 1, "binds": "by 5 of its 5 possible donor atoms", "distances_Å": {"Rh–C": [2.224, 2.227, 2.277, 2.281, 2.281]}, "sum_of_those_bonds'_orders": 0.93, "ligand's_intrinsic_charge_e": -0.29}, {"ligand": "CO", "count": 2, "distances_Å": {"Rh–C": 1.849}, "bond_order": 1.01, "relaxed_force_constant_N_per_m": 334, "ligand's_intrinsic_charge_e": -0.12}], "angles_degrees": {"C–Rh–C": [90], "C–Rh–C5Me5": [135]}, "centre's_charge_e": {"intrinsic": 0.54, "Bader": 0.46}, "dipole_moment_D": 4.07, "highest_filled_level_eV": -5.36, "orbital_gap_eV": 4.57, "zero_point_energy_kJ_per_mol": 629.0, "entropy_at_298_K_J_per_mol_K": 560, "strongest_harmonic_infrared_bands_[cm⁻¹,km/mol]": [[2065, 868], [2123, 1009], [3037, 115], [3046, 65], [3145, 58]], "atoms_Å": "Rh 0.000 0.000 0.000; C 1.157 -2.612 -1.825; C 0.583 -2.139 -0.535; C 1.298 -1.771 0.619; C 2.777 -1.777 0.790; C 0.335 -1.453 1.651; C 0.675 -1.113 3.062; C -0.974 -1.708 1.149; C -2.245 -1.661 1.923; C -0.828 -2.055 -0.224; C -1.931 -2.461 -1.141; H 0.529 -2.331 -2.670; H 2.149 -2.195 -1.996; H 1.248 -3.703 -1.833; H 3.119 -2.739 1.184; H 3.289 -1.607 -0.157; H 3.104 -1.004 1.485; H 0.818 -2.024 3.651; H 1.595 -0.534 3.125; H -0.117 -0.534 3.535; H -3.089 -1.394 1.288; H -2.466 -2.634 2.374; H -2.195 -0.928 2.728; H -2.863 -1.955 -0.893; H -2.108 -3.538 -1.074; H -1.694 -2.232 -2.180; C -0.694 0.913 -1.450; O -1.130 1.473 -2.347; C 0.604 1.600 0.701; O 0.977 2.588 1.142"}}, {"species": "NH3", "name": "ammonia", "formula": "H3N", "smiles": "N", "spin": "singlet"}, {"species": "Rh(NH2)(CO)2", "name": "amidodicarbonylrhodium", "formula": "C2H2NO2Rh", "spin": "singlet", "spins_tried": ["singlet", "triplet"], "starts_relaxed": {"by the learned potential": 30, "by DFT, until clearly higher": 10}, "in_PBE0-D3(BJ)": {"bonds_to_the_centre": [{"ligand": "NH2", "count": 1, "distances_Å": {"Rh–N": 1.913}, "bond_order": 0.77, "relaxed_force_constant_N_per_m": 336, "ligand's_intrinsic_charge_e": -0.37}, {"ligand": "CO", "count": 1, "distances_Å": {"Rh–C": 1.864}, "bond_order": 0.95, "relaxed_force_constant_N_per_m": 261, "ligand's_intrinsic_charge_e": -0.06}, {"ligand": "CO", "count": 1, "distances_Å": {"Rh–C": 1.802}, "bond_order": 1.15, "relaxed_force_constant_N_per_m": 377, "ligand's_intrinsic_charge_e": 0.0}], "angles_degrees": {"C–Rh–C": [87], "C–Rh–N": [117, 156]}, "centre's_charge_e": {"intrinsic": 0.44, "Bader": 0.58}, "dipole_moment_D": 1.39, "highest_filled_level_eV": -6.97, "orbital_gap_eV": 4.74, "zero_point_energy_kJ_per_mol": 111.6, "entropy_at_298_K_J_per_mol_K": 357, "strongest_harmonic_infrared_bands_[cm⁻¹,km/mol]": [[539, 30], [637, 65], [693, 53], [2097, 1029], [2166, 556]], "atoms_Å": "Rh 0.000 0.000 0.000; N 0.375 -0.938 -1.624; H 0.555 -1.933 -1.669; H 0.795 -0.507 -2.438; C -1.063 0.860 1.266; O -1.723 1.383 2.032; C 1.394 0.352 1.086; O 2.290 0.566 1.759"}}, {"species": "C5Me5H", "name": "pentamethylcyclopentadiene", "formula": "C10H16", "smiles": "CC1=C(C)C(C)C(C)=C1C", "spin": "singlet"}], "run_times": ["search over shapes, conformers and spins, with the learned potential OrbMol-v2, 4 runs (4 to 30 atoms): 11 to 235 s each on 4 vCPUs (AMD EPYC).", "PBE0-D3(BJ) relaxations and vibrations, in the DFT code (30 atoms): 454 s on 16 vCPUs (AMD EPYC).", "single points in four functionals, with PBE0's charges and bond orders, in the DFT code, 2 runs (30 to 34 atoms): 217 to 294 s each on 16 vCPUs (AMD EPYC).", "PBE0-D3(BJ) relaxations and vibrations, in the DFT code, 2 runs (4 to 8 atoms): 7 to 1,640 s each on 4 vCPUs (AMD EPYC).", "single points in four functionals, with PBE0's charges and bond orders, in the DFT code, 2 runs (4 to 8 atoms): 15 to 110 s each on 4 vCPUs (AMD EPYC).", "PBE0-D3(BJ) relaxations and vibrations, in the DFT code (26 atoms): 76 s on 8 vCPUs (AMD EPYC).", "single points in four functionals, with PBE0's charges and bond orders, in the DFT code (26 atoms): 93 s on 8 vCPUs (AMD EPYC).", "PBE0 single points without and with spin–orbit coupling, in the DFT code, 2 runs (30 to 34 atoms): 25 to 39 s each on 16 vCPUs (AMD EPYC).", "CCSD(T) in a triple-zeta basis, and MP2 in a quadruple-zeta one, in the DFT code, 2 runs (30 to 34 atoms): 118 s each on one H200.", "PBE0 single points without and with spin–orbit coupling, in the DFT code, 2 runs (4 to 8 atoms): 3 to 9 s each on 4 vCPUs (AMD EPYC).", "CCSD(T) in a triple-zeta basis, and MP2 in a quadruple-zeta one, in the DFT code (4 atoms): 3 s on 4 vCPUs (AMD EPYC).", "CCSD(T) in a triple-zeta basis, and MP2 in a quadruple-zeta one, in the DFT code (8 atoms): 34 s on 16 vCPUs (AMD EPYC).", "PBE0 single points without and with spin–orbit coupling, in the DFT code (26 atoms): 14 s on 8 vCPUs (AMD EPYC).", "CCSD(T) in a triple-zeta basis, and MP2 in a quadruple-zeta one, in the DFT code (26 atoms): 394 s on 32 vCPUs (AMD EPYC).", "search for the saddle point, with the learned potential OrbMol-v2 (34 atoms): 734 s on 4 vCPUs (AMD EPYC).", "PBE0-D3(BJ) saddle search and vibrations, in the DFT code (34 atoms): 1,079 s on 16 vCPUs (AMD EPYC)."]}